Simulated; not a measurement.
{"formula": "Rb3NaPb4", "space_group": "Cmcm", "property": "relaxed structure and formation energy", "method": {"name": "r²SCAN", "program": "our DFT code", "known_error": "On alloys and other crystals with few anions or none in our tests, it missed measured formation enthalpies by 0.05 eV per atom and volumes by 1.5% on average. Its competing phases and elements may have used any of our builds. Put on one zero, their energies agreed within 0.13 meV per atom in nine of ten, but about one magnetic run in fifty ended in another state."}, "notes": ["A learned potential took the relaxation's first steps, and DFT finished it. No distortion of lower symmetry was looked for, except any that an order of spins or orbitals brings, so the crystal may be unstable against one.", "The values with spin–orbit coupling rest on a further run, with no atom moved. All the others leave it out. In our tests on six compounds, our DFT code and VASP differed by 0.01 eV per atom on average in the coupling's effect on the formation energy.", "The hull is built from a list of measured and predicted phases of these elements, in the same method. Most of those were relaxed by a learned potential and then loosely by DFT, which in a few left the potential's cell as it was.", "Without spin–orbit coupling, which lowers free atoms of Tl, Pb, Bi and Po, the cohesive energy is too high.", "A label such as Rb1 counts that element's sites, in the structure's order.", "The formation energy is relative to bcc Rb, bcc Na and fcc Pb.", "Our list of phases has no other structure of this formula, so none was compared.", "Without spin–orbit coupling, the gap in r²SCAN of a compound of Pb, Bi or Po can be far wider than the real one, as it is in PbTe and Bi₂Te₃."], "caution": "Some of these results are doubtful; see the notes after them.", "values": {"formation_energy_eV_per_atom": -0.355, "energy_above_hull_meV_per_atom": 0, "cohesive_energy_eV_per_atom": 2.18, "band_gap_eV": 0.52, "gap_is_direct": false, "least_direct_gap_eV": 0.78, "density_g_per_cm3": 5.49, "volume_Å3_per_atom": 41.89, "magnetic_order": "none", "formation_energy_with_spin_orbit_eV_per_atom": -0.38, "band_gap_with_spin_orbit_eV": 0.58, "least_direct_gap_with_spin_orbit_eV": 0.73, "dimensions_of_bonding": 3, "is_polar": false, "nearest_neighbours_Å": {"Pb–Pb": 3.06, "Na–Pb": 3.24, "Rb–Pb": 3.69}, "neighbours": {"Rb1": "8 Pb (2 at 4.08, 2 at 4.13 and 4 at 4.17 Å) and 6 Rb (2 at 4.20 and 4 at 4.71 Å)", "Rb2": "7 Pb at 3.69 to 4.16 Å, 5 Rb at 3.95 to 4.71 Å and 2 Na at 4.10 Å", "Na": "6 Pb (2 at 3.24 and 4 at 3.30 Å) and 4 Rb at 4.10 Å", "Pb1": "3 Pb (1 at 3.06 and 2 at 3.11 Å), 1 Na at 3.24 Å and 6 Rb at 3.69 to 4.17 Å", "Pb2": "3 Pb (2 at 3.11 and 1 at 3.27 Å), 2 Na at 3.30 Å and 5 Rb (2 at 3.98, 2 at 4.00 and 1 at 4.13 Å) [1 more Pb at 3.90 Å]"}, "lowest_mixture_of_other_formulas": [{"formula": "RbPb", "space_group": "I4_1/acd", "share_of_atoms": 0.75, "formation_energy_eV_per_atom": -0.366, "structure_is_from": "the Materials Project"}, {"formula": "NaPb", "space_group": "I4_1/acd", "share_of_atoms": 0.25, "formation_energy_eV_per_atom": -0.273, "structure_is_from": "the Materials Project"}], "energy_above_that_mixture_meV_per_atom": -12}, "structure": {"cell": {"a": 7.175, "b": 17.062, "c": 10.951}, "sites": [["Rb", "4c", 0, 0.2373, 0.25], ["Rb", "8f", 0, 0.389, 0.552], ["Na", "4a", 0, 0, 0], ["Pb", "8f", 0, 0.1761, 0.6105], ["Pb", "8g", 0.2279, 0.9508, 0.25]], "relaxed_in": "r²SCAN", "before_relaxation": {"source": "a calculated one, made by putting other elements into a structure from the Materials Project or the Crystallography Open Database and relaxing it with the learned potential PET-OMat", "space_group": "Cmcm", "cell": {"a": 7.304, "b": 17.444, "c": 11.095}, "sites": [["Rb", "4c", 0, 0.2367, 0.25], ["Rb", "8f", 0, 0.388, 0.5499], ["Na", "4a", 0, 0, 0], ["Pb", "8f", 0, 0.1762, 0.61], ["Pb", "8g", 0.226, 0.9513, 0.25]]}}, "notes_on_the_results": {"notes": ["With a gap as narrow as this crystal's, r²SCAN can put the wrong valley lowest, as it does in Ge.", "The relaxed crystal is itself among the listed phases, one built by analogy with a form of Cs₃NaPb₄.", "No moments survive from a start with parallel spins.", "The band gap is indirect, from a point near k = (0.49, 0, 0) to a point near k = (0, 1, 0.42). The least direct gap lies at a point near k = (0.5, 0.5, 0.11). Here k is in the reciprocal axes of the conventional cell."]}, "run_times": {"relaxation_and_ground_state": ["The learned potential PET-MAD, first guess at the structure, which DFT may not use (16 atoms): 10 s on 4 vCPUs (Intel Xeon).", "Our DFT code, r²SCAN single point, 2 runs (16 atoms): 17 s (24 k-points) and 44 s (16 k-points, spin-polarised) on 4 vCPUs (Intel Xeon).", "Our DFT code, r²SCAN relaxation, 2 runs (16 atoms): 10 s (72 k-points, 5 steps) and 18 s (45 k-points, 6 steps) on 16 vCPUs.", "Our DFT code, r²SCAN single point with band energies, 2 runs (16 atoms, 45 k-points): 10 s (bands at 18 k-points) and 23 s (bands at 47 k-points) on 16 vCPUs (Intel Xeon).", "Our DFT code, r²SCAN single point with band energies (16 atoms, 45 k-points, bands at 9 k-points): 23 s on 4 vCPUs (Intel Xeon).", "Our DFT code, r²SCAN+SOC single point with band energies (16 atoms, 24 k-points, bands at 12 k-points): 18 s on 16 vCPUs (AMD EPYC).", "Together these used 27 vCPU-minutes."]}}